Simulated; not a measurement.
{"formula": "Nb5S8", "space_group": "C2/m", "property": "electric field gradients and quadrupole couplings", "method": {"name": "r²SCAN+rVV10", "program": "dft", "known_error": "In our tests on 74 crystals, none a known magnet or with a U, 83 quadrupole couplings lay typically 10% from the measured ones, but small ones can be far off, and in four salts with nearly degenerate d orbitals Fe's Mössbauer splittings were mostly 1.6 to 3 times too large."}, "notes": ["The gradients are for atoms at rest. Vzz is the tensor's principal value of largest size. A coupling is the size of eQVzz/h, for the isotope's tabulated quadrupole moment Q (Stone, IAEA, INDC(NDS)-0833, 2021). A site's number counts its element's sites in the structure's order.", "The gradients are those of the magnetic state, whose order, uneven filling of the orbitals or slight distortion can give a site a gradient or an asymmetry that the structure's symmetry forbids. Where it makes a site's atoms differ, the largest is given. An NQR line leaves out the hyperfine field of that order, which would split it.", "The remaining notes are on the crystal's structure and ground state.", "r²SCAN+rVV10 can give a metal moments that are too large, or that the real one lacks, and can choose the wrong order."], "caution": "Some of these results are doubtful; see the notes after them.", "structure": {"cell": {"a": 25.383, "b": 3.305, "c": 5.791, "beta": 102.48}, "sites": [["Nb", "2a", 0, 0, 0], ["Nb", "4i", 0.13, 0, 0.1308], ["Nb", "4i", 0.3708, 0, 0.361], ["S", "4i", 0.0648, 0, 0.7383], ["S", "4i", 0.1924, 0, 0.8612], ["S", "4i", 0.3085, 0, 0.6391], ["S", "4i", 0.4358, 0, 0.7555]], "relaxed_in": "r²SCAN+rVV10", "starting_structure": "a guess, made by putting other elements into another crystal's structure, and relaxing or resizing it with learned potentials"}, "values": {"sites": {"Nb1": {"Vzz_1e21_V_per_m2": -3.44, "asymmetry": 0.16, "Vzz_axis": "at 16° to its shortest bond (to S)", "isotope": "93Nb", "quadrupole_coupling_size_MHz": 26.6, "highest_NQR_line_MHz": 4.43}, "Nb2": {"Vzz_1e21_V_per_m2": -4.37, "asymmetry": 0.77, "Vzz_axis": "at 74° to its shortest bond (to S)", "isotope": "93Nb", "quadrupole_coupling_size_MHz": 33.8, "highest_NQR_line_MHz": 5.36}, "Nb3": {"Vzz_1e21_V_per_m2": -4.62, "asymmetry": 0.0, "Vzz_axis": "at 60° to its shortest bond (to S)", "isotope": "93Nb", "quadrupole_coupling_size_MHz": 35.8, "highest_NQR_line_MHz": 5.96}, "S1": {"Vzz_1e21_V_per_m2": 1.59, "asymmetry": 0.63, "isotope": "33S", "quadrupole_coupling_size_MHz": 2.66, "highest_NQR_line_MHz": 1.42}, "S2": {"Vzz_1e21_V_per_m2": -3.15, "asymmetry": 0.07, "isotope": "33S", "quadrupole_coupling_size_MHz": 5.29, "highest_NQR_line_MHz": 2.65}, "S3": {"Vzz_1e21_V_per_m2": -3.28, "asymmetry": 0.27, "isotope": "33S", "quadrupole_coupling_size_MHz": 5.5, "highest_NQR_line_MHz": 2.78}, "S4": {"Vzz_1e21_V_per_m2": -2.24, "asymmetry": 0.06, "isotope": "33S", "quadrupole_coupling_size_MHz": 3.76, "highest_NQR_line_MHz": 1.88}}}, "ground_state": {"method": "r²SCAN+rVV10", "program": "dft", "energy_above_hull_meV_per_atom": 40, "magnetic_order": "antiferromagnetic"}, "notes_on_the_results": {"notes": ["By Löwdin's projections, Nb1's d orbitals hold 4.16 electrons, and dxy + dx²−y² − (dxz + dyz)/2 − dz² is +0.11, with z along the axis of Vzz; Nb2's d orbitals hold 4.16 electrons, and dxy + dx²−y² − (dxz + dyz)/2 − dz² is −0.01, with z along the axis of Vzz; Nb3's d orbitals hold 4.18 electrons, and dxy + dx²−y² − (dxz + dyz)/2 − dz² is +0.01, with z along the axis of Vzz. These counts move charge from anions to cations, so they compare only between sites with like neighbours, and to about 0.03 electron. A positive imbalance makes Vzz more positive, but uneven p orbitals, which aren't counted, often outweigh it.", "At S1, S2, S3 and S4, a coarser mesh of k-points may change the gradient by up to a quarter, or by 0.04 × 10²¹ V/m² where it is small.", "The remaining notes are on the crystal's structure and ground state.", "Another structure of this formula, one from the Materials Project in space group P312, lies 29 meV per atom below the crystal."]}, "run_times": {"this_property": ["r²SCAN+rVV10 single point with electric field gradients, 2 runs (26 atoms, spin-polarised): 74 s (120 k-points) and 1.8 min (252 k-points) on 16 vCPUs (AMD EPYC).", "r²SCAN+rVV10 single point (26 atoms, 216 k-points, spin-polarised): 2.1 min on 16 vCPUs (AMD EPYC).", "Together these used 82 vCPU-minutes."]}}